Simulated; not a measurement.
{"formula": "C4H16N10O6S", "space_group": "P-1", "property": "effective masses", "method": {"name": "r²SCAN+rVV10 without spin–orbit coupling or phonons, as the bare bands' conductivity masses, averaged over each edge's carriers at 300 K", "program": "The DFT code and BoltzTraP2 26.3.1"}, "notes": ["A carrier's mass is the harmonic mean over directions.", "The distance to the next band is the least at one k-point, among the states within 0.1 eV of the edge.", "A density-of-states mass gives the effective density of states at 300 K, and can lie under the conductivity mass where a band isn't parabolic.", "Values are capped at 50 mₑ. A heavier mass is only rough, and the interpolation's noise can make it far too light.", "Coordinates of k are in the reciprocal axes of the conventional cell.", "The remaining notes are on the crystal's structure and ground state.", "In a crystal of molecules, the gap in r²SCAN+rVV10 was typically 35 to 45% narrower than by G₀W₀ in our tests."], "values": {"electron_mass_mₑ": 5.4, "electron_masses_by_direction_mₑ": {"at 18° from [110]": 2.6, "at 20° from [1−10]": 6.0, "normal to the ab plane": "over 50"}, "electron_density_of_states_mass_mₑ": 4.5, "effective_density_of_conduction_states_at_300_K_per_cm3": 2.4e+20, "conduction_bottom_at": "Γ", "distance_to_the_next_conduction_band_eV": 0.0, "hole_mass_mₑ": 3.9, "hole_masses_by_direction_mₑ": {"at 4° from b": 1.9, "at 10° from the normal to the bc plane": 4.3, "normal to the ab plane": "over 50"}, "hole_density_of_states_mass_mₑ": 3.5, "effective_density_of_valence_states_at_300_K_per_cm3": 1.6e+20, "valence_top_at": "zone-boundary point k = (0.5, 0, 0)", "distance_to_the_next_valence_band_eV": 0.06}, "structure": {"cell": {"a": 6.034, "b": 6.184, "c": 17.756, "alpha": 100.99, "beta": 97.61, "gamma": 96.89}, "sites": [["C", "2i", 0.0062, 0.2932, 0.0806], ["C", "2i", 0.0091, 0.2141, 0.4332], ["C", "2i", 0.1978, 0.7499, 0.4736], ["C", "2i", 0.2064, 0.2578, 0.985], ["H", "2i", 0.0196, 0.1058, 0.7904], ["H", "2i", 0.0691, 0.8862, 0.6849], ["H", "2i", 0.0897, 0.3942, 0.1984], ["H", "2i", 0.0955, 0.3423, 0.6132], ["H", "2i", 0.0947, 0.8012, 0.0991], ["H", "2i", 0.1971, 0.6963, 0.8364], ["H", "2i", 0.2039, 0.2397, 0.7579], ["H", "2i", 0.2176, 0.2021, 0.3511], ["H", "2i", 0.3442, 0.7928, 0.5931], ["H", "2i", 0.3229, 0.7655, 0.2199], ["H", "2i", 0.363, 0.3131, 0.1045], ["H", "2i", 0.3363, 0.1969, 0.8857], ["H", "2i", 0.3439, 0.6833, 0.377], ["H", "2i", 0.3765, 0.9994, 0.1966], ["H", "2i", 0.5305, 0.747, 0.4649], ["H", "2i", 0.5357, 0.2515, 0.9728], ["O", "2i", 0.179, 0.1154, 0.7843], ["O", "2i", 0.2463, 0.4476, 0.7051], ["O", "2i", 0.2659, 0.8642, 0.1872], ["O", "2i", 0.3478, 0.5527, 0.2727], ["O", "2i", 0.4849, 0.7238, 0.8081], ["O", "2i", 0.4991, 0.2583, 0.3257], ["N", "2i", 0.0133, 0.7747, 0.0426], ["N", "2i", 0.0202, 0.284, 0.5562], ["N", "2i", 0.0346, 0.6819, 0.8465], ["N", "2i", 0.0546, 0.1825, 0.3609], ["N", "2i", 0.144, 0.7499, 0.9832], ["N", "2i", 0.1558, 0.2624, 0.498], ["N", "2i", 0.2096, 0.7987, 0.5518], ["N", "2i", 0.2232, 0.3036, 0.0634], ["N", "2i", 0.3724, 0.7473, 0.4355], ["N", "2i", 0.3764, 0.2517, 0.9448], ["S", "2i", 0.4697, 0.5893, 0.728]], "relaxed_in": "r²SCAN+rVV10", "starting_structure": "a measured one from the Crystallography Open Database"}, "ground_state": {"method": "r²SCAN+rVV10", "program": "dft", "energy_above_hull_meV_per_atom": 86, "magnetic_order": "none"}, "notes_on_the_results": {"notes": ["Electrons, whose edge lies at Γ: 2.59 mₑ at 18° from [110], 6.04 at 20° from [1−10] and 2400 normal to the ab plane, with a harmonic mean of 5.44. Their density-of-states mass, with all bands and valleys, is 4.49 mₑ. At the edge's own wavevector, the next band lies 0.13 eV higher. Among the states within 0.1 eV of the edge, that vertical distance falls to zero.", "Holes, whose edge lies at the zone-boundary point k = (0.5, 0, 0): 1.88 mₑ at 4° from b, 4.33 at 10° from the normal to the bc plane and 1300 normal to the ab plane, with a harmonic mean of 3.93. Their density-of-states mass, with all bands and valleys, is 3.51 mₑ. At the edge's own wavevector, the next band lies 0.09 eV lower. Among the states within 0.1 eV of the edge, that vertical distance falls to about 0.06 eV."], "on_the_method": {"known_error": "We have no test on crystals of molecules or on bands as narrow as its electrons' and holes', whose masses depend strongly on the functional, and whose real carriers often hop as small polarons."}}, "run_times": {"this_property": ["r²SCAN+rVV10 single point with band energies, 5 runs (74 atoms, 16 k-points): from 15 s (bands at 28 k-points) to 2.2 min (bands at 320 k-points) on 16 vCPUs (Intel Xeon), summing to 7.0 min.", "BoltzTraP2, band interpolation and Boltzmann transport (74 atoms, 8 bands, 333 irreducible k-points): 7 s on 4 vCPUs (AMD EPYC).", "Together these used 1.9 vCPU-hours."]}}